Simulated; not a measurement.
{"material": "A free film of antipolar orthorhombic (Pbca) HfO2 with (010) faces, 4 layers of cations thick, at its crystal's own lattice, bare", "series": ["A free film of HfO2 with faces that come from the fluorite cube's {100}, 4 layers of cations thick, at its crystal's own lattice, bare. What changes is the phase and its face.", "A free film of antipolar orthorhombic (Pbca) HfO2 with (010) faces, at its crystal's own lattice, bare. What changes is the thickness.", "A free film of a compound in the phase antipolar orthorhombic (Pbca) with (010) faces, 4 layers of cations thick, at its crystal's own lattice, bare. What changes is the compound."], "method": "Plane-wave PAW DFT in VASP 6.6.1, with static nuclei and a 600 eV cutoff, on a neutral periodic film of Hf16O32 with 14 Å of vacuum and a dipole correction. It was cut from the crystal's r²SCAN+rVV10 structure (indexed on a cell of 9.976, 5.215 and 5.042 Å at 90.0°, 90.0° and 90.0°), with a face of 5.042 × 9.976 Å at 90.0°. Energies are on a 2×1 k-mesh that is shifted off Γ. Levels are on a 2×2 one with Γ, which can miss a band's edge, and so are HSE06's energies, as differences from r²SCAN+rVV10's. One-shot HSE06 is HSE06's energy and levels on r²SCAN+rVV10's orbitals, without self-consistency. There is no vibrational energy, substrate or electrode. The learned potential PET-MAD, with an electrostatic term of ours, relaxed 1542 arrangements of a face on 5 cuts of the crystal, with the inside held, and then 96 whole films. It also relaxed 17 starts made from the forms that like films take at another thickness or strain, in a smaller cell or in a like compound. With steps from PET-MAD, r²SCAN+rVV10 relaxed 4 structures, and this is the lowest that keeps the phase. The others ended +0.15, -0.24 and -1.24 eV from it. No larger cell was searched, and no other phase unless this film or a like one fell into it. Every atom was free, with no symmetry. The other functionals' values are single points on that structure and on its crystal's. By our own marks, a film keeps its phase if at most a twentieth of its middle layers' bonds break, as few are new, and as vectors they lie within 0.35 Å of the crystal's on average. A bond that moves by over 1.2 Å counts as broken.", "known_errors": ["r²SCAN+rVV10's bare surface energies, as means over Wulff shapes, against 17 measured on oxides, nearly all by calorimetry on powders: 28% off on average (our mark is 25%), and 7 are too large in size; the changes between them are 79% off (mark 50%), and 37 of 49 go the right way. This missed our marks. The measurements disagree too: monoclinic ZrO2 has 3.45 J/m² by its heat of solution (Radha et al., 2009), and 1.93 by that of adsorbing water (Drazin and Castro, 2015).", "r²SCAN+rVV10's shifts of the outer atoms, against 18 from diffraction on TiO2, Al2O3, MgO and ZnO: 64% off on average (our mark is 40%), and 12 are too large in size; 16 of 18 have the right sign. This missed our marks.", "The crystals' ionisation energies in HSE06, one-shot or self-consistent, against 9 from photoemission on oxides and GaN: 7% off on average (our mark is 10%), and 3 are too large in size; the changes between them are 71% off (mark 50%), and 24 of 27 go the right way. This missed our marks.", "A search with twice the effort, from another seed, found a lower form, by over 0.02 J/m², in 0 of 40 bare films that keep their phase. The largest gain was 0.00 J/m², or 0% of their mean surface energy.", "The records give the forms so found, but a film with no such start may have missed as much.", "In PBEsol, Quantum ESPRESSO's energies for each area differ from VASP's by 1.1% on average, in 82 of our bare films.", "On average over the 348 of our bare HfO2 films that had both, one-shot HSE06 differs from self-consistent HSE06 by 0.3% in the energy for each area, +0.05 eV (+0.6%) in the ionisation energy and +0.13 eV (+2.5%) in the gap.", "Another code, our DFT code, with its own PAW files, puts the polar, antipolar and tetragonal crystals' r²SCAN+rVV10 energies over the monoclinic's within 2.1 meV per cation of VASP's, and within 3.5%."], "doubts": ["Some of these results are doubtful; see the notes after them."], "thickness_at_the_crystal's_density_nm": 1.04, "r²SCAN+rVV10_phase": "Of the 84 bonds that its middle has as cut, it has broken 0, and it has made 4 new. As vectors they lie 0.33 Å from the crystal's. The coordination there is 6.7. So it keeps its phase. It is only metastable, as another film that was found lies 1.24 eV a cell (77 meV per cation) lower in r²SCAN+rVV10, at the same lattice. Of the 84 bonds that that one's middle has as cut, it has broken 30, and it has made 6 new. As vectors they lie 0.84 Å from the crystal's. The coordination there is 5.7. So it has left its phase, as it was cut. Of the compound's crystals that we calculated, each turned and strained to fit, the nearest to its middle is non-polar orthorhombic (Pbcn), with the atoms a root-mean-square 0.14 Å off, and the next is tetragonal (P4₂/nmc), at 0.33 Å.", "energies": {"about": "The film's energy over that of its crystal, for the area of its two faces, so it's their mean.", "surface_energy_J_per_m2": {"r²SCAN+rVV10": 2.184, "r²SCAN": 1.912, "PBEsol": 1.775, "LDA": 1.995, "one-shot HSE06": 1.723, "HSE06": 1.717, "spread_as_percent_of_the_main_value": 21}, "the_compound's_usual_phase": "monoclinic (P2₁/c)", "the_film's_energy_over_that_phase's_crystal_meV_per_cation": {"r²SCAN+rVV10": 880.9, "r²SCAN": 794.5, "PBEsol": 738.8, "LDA": 811.9, "one-shot HSE06": 732.9, "HSE06": 731.7}, "its_own_crystal's_part_of_that_meV_per_cation": {"r²SCAN+rVV10": 24.0, "r²SCAN": 44.1, "PBEsol": 42.3, "LDA": 28.9, "one-shot HSE06": 56.9, "HSE06": 57.8}}, "r²SCAN+rVV10_stress": {"about": "The film's stress beyond its crystal's, as the mean of its two faces. It's positive where a face would shrink, and x is along the cell's first axis.", "surface_stress_N_per_m": {"xx": -2.29, "yy": -4.66, "xy": -0.01}}, "levels_eV": {"the_top's_vacuum_over_the_bottom's": {"r²SCAN+rVV10": 0.0, "r²SCAN": 0.0, "PBEsol": 0.0, "LDA": 0.0, "HSE06": 0.0}, "about_the_edges": "Against the vacuum beside each face. The film's own edges are its last filled and first empty levels, wherever in the film they lie. The crystal's edges are those of the bulk, placed by the mean potential at the middle layers' cations, so they leave out surface states and confinement.", "the_film's_own_edges": {"r²SCAN+rVV10": {"top": {"ionisation_energy": 8.33, "electron_affinity": 4.26}, "bottom": {"ionisation_energy": 8.33, "electron_affinity": 4.26}, "gap": 4.06}, "one-shot HSE06": {"top": {"ionisation_energy": 9.1, "electron_affinity": 3.76}, "bottom": {"ionisation_energy": 9.1, "electron_affinity": 3.76}, "gap": 5.34}, "HSE06": {"top": {"ionisation_energy": 9.09, "electron_affinity": 3.9}, "bottom": {"ionisation_energy": 9.09, "electron_affinity": 3.9}, "gap": 5.19}}, "the_crystal's_edges": {"r²SCAN+rVV10": {"top": {"ionisation_energy": 9.23, "electron_affinity": 4.3}, "bottom": {"ionisation_energy": 9.23, "electron_affinity": 4.3}, "gap": 4.92}, "one-shot HSE06": {"top": {"ionisation_energy": 9.98, "electron_affinity": 3.8}, "bottom": {"ionisation_energy": 9.98, "electron_affinity": 3.8}, "gap": 6.18}, "HSE06": {"top": {"ionisation_energy": 10.03, "electron_affinity": 3.95}, "bottom": {"ionisation_energy": 10.03, "electron_affinity": 3.95}, "gap": 6.08}}}, "r²SCAN+rVV10_structure": {"about": "Coordinations are Hoppe's effective ones, with their weighted bond lengths. An anion's charge is Bader's, with its hydrogens'. A face's anions are those down to 1.2 Å under its outer layer of cations.", "space_group_within_0.05_A": "Pca2_1", "its_cut_leaves_two_like_faces": true, "the_crystal": {"coordination": 6.9, "bond_A": 2.132, "bader_charge_e": 2.66, "anions": ["8 O on 3 cations at 2.10 Å, -1.32 e", "8 O on 4 cations at 2.17 Å, -1.34 e"]}, "layers_of_cations_from_the_top": {"coordination": [5.2, 6.7, 6.7, 5.2], "bond_A": [2.05, 2.121, 2.121, 2.05], "bader_charge_e": [2.57, 2.65, 2.65, 2.57]}, "spacings_between_them_A": [2.489, 2.639, 2.489], "their_changes_from_the_crystal's_percent": [-4.6, 1.2, -4.6], "each_face's_anions_and_any_foreign_ones_inside": {"top": ["4 O on 2 cations at 1.95 Å, -1.21 e", "2 O on 3 cations at 2.08 Å, -1.32 e", "2 O on 4 cations at 2.24 Å, -1.37 e"], "bottom": ["4 O on 2 cations at 1.95 Å, -1.21 e", "2 O on 3 cations at 2.08 Å, -1.32 e", "2 O on 4 cations at 2.24 Å, -1.37 e"]}, "cell_A": [[5.042, 0.0, 0.0], [0.0, 9.976, 0.0], [0.0, 0.0, 23.9]], "fractional_positions": {"O": "0.5078 0.9896 0.7064; 0.9816 0.4897 0.7064; 0.5127 0.7141 0.7042; 0.9765 0.2141 0.7042; 0.4317 0.2187 0.6322; 0.0572 0.7188 0.6322; 0.0211 0.9807 0.6175; 0.4682 0.4807 0.6175; 0.9657 0.4840 0.5984; 0.5235 0.9840 0.5984; 0.5609 0.7353 0.5925; 0.9281 0.2353 0.5925; 0.3655 0.2854 0.5233; 0.1238 0.7854 0.5232; 0.0040 0.0260 0.5023; 0.4851 0.5260 0.5022; 0.9851 0.5260 0.4978; 0.5040 0.0260 0.4977; 0.6239 0.7854 0.4768; 0.8654 0.2854 0.4767; 0.4281 0.2352 0.4075; 0.0610 0.7352 0.4075; 0.0234 0.9839 0.4017; 0.4658 0.4839 0.4016; 0.9682 0.4805 0.3825; 0.5211 0.9806 0.3825; 0.5571 0.7186 0.3678; 0.9318 0.2185 0.3677; 0.0123 0.7137 0.2958; 0.4768 0.2137 0.2958; 0.4811 0.4893 0.2936; 0.0080 0.9893 0.2936", "Hf": "0.7367 0.1032 0.6615; 0.7524 0.6032 0.6615; 0.1402 0.3520 0.6572; 0.3490 0.8520 0.6572; 0.2392 0.6136 0.5645; 0.2500 0.1135 0.5645; 0.7714 0.8836 0.5460; 0.7179 0.3836 0.5459; 0.2179 0.3836 0.4541; 0.2714 0.8835 0.4540; 0.7500 0.1134 0.4355; 0.7392 0.6135 0.4355; 0.6402 0.3517 0.3429; 0.8490 0.8517 0.3429; 0.2524 0.6030 0.3385; 0.2368 0.1030 0.3385"}}, "notes_on_the_results": {"doubts": ["Any faces with which it leaves its phase are passed over, so its faces needn't be those that it has at other thicknesses.", "No barrier towards the lower film was calculated, so this one may only rest on a shoulder on the way there."]}, "run_times": ["a crystal's r²SCAN+rVV10 relaxation in VASP, with steps from PET-MAD, 3 runs (12 to 24 atoms): 415 to 482 s each on 16 vCPUs (AMD EPYC).", "a search of the faces with the learned potential PET-MAD, 6 runs (48 atoms): 165 to 660 s each on 16 vCPUs (AMD EPYC, Intel Xeon).", "a film's r²SCAN+rVV10 relaxation in VASP, with steps from PET-MAD, 4 runs (48 atoms): 316 to 861 s each on 16 vCPUs (AMD EPYC, Intel Xeon).", "relaxations with the learned potential PET-MAD, 3 runs (48 atoms): 46 to 139 s each on 8 vCPUs (AMD EPYC, Intel Xeon).", "a film's single points in VASP, in r²SCAN+rVV10, r²SCAN, PBEsol and the LDA, with Bader's charges by critic2 (48 atoms): 523 s on 16 vCPUs (Intel Xeon).", "a film's one-shot HSE06 single point in VASP, after one in r²SCAN+rVV10 (48 atoms): 786 s on 16 vCPUs (AMD EPYC).", "a film's HSE06 single point in VASP, after one in r²SCAN+rVV10 (48 atoms): 5,020 s on 32 vCPUs (AMD EPYC).", "a crystal's single points in VASP, in r²SCAN+rVV10, r²SCAN, PBEsol and the LDA, with Bader's charges by critic2 (24 atoms): 332 s on 8 vCPUs (AMD EPYC).", "a crystal's one-shot HSE06 single point in VASP, after one in r²SCAN+rVV10, 2 runs (24 atoms): 238 to 367 s each on 16 vCPUs (AMD EPYC).", "a crystal's HSE06 single point in VASP, after one in r²SCAN+rVV10, 3 runs (12 to 24 atoms): 583 to 3,796 s each on 32 vCPUs (AMD EPYC).", "a crystal's single points in VASP, in r²SCAN+rVV10, r²SCAN, PBEsol and the LDA, with Bader's charges by critic2, 2 runs (12 to 24 atoms): 176 to 325 s each on 16 vCPUs (AMD EPYC).", "a crystal's one-shot HSE06 single point in VASP, after one in r²SCAN+rVV10 (12 atoms): 135 s on 8 vCPUs (AMD EPYC).", "a crystal's r²SCAN+rVV10 relaxation in VASP, with steps from PET-MAD, 6 runs (12 atoms): 264 to 519 s each on 8 vCPUs (AMD EPYC)."]}